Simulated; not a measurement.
{"formula": "LaPtIn", "space_group": "Pnma", "property": "plasma frequency and Fermi velocity", "method": {"name": "r²SCAN", "program": "The DFT code and BoltzTraP2 26.3.1", "known_error": "In our tests on 28 metals, its plasma frequencies missed the measured ones by 13% in the median and were mostly too high, most of all in the magnets Fe and FeSn, at 1.7 and 2.6 times the measured."}, "notes": ["BoltzTraP2 interpolated the bands from 2208 irreducible k-points. The sums over the Fermi surface are at 300 K, without spin–orbit coupling. The plasma frequency is Drude's, unscreened. All electrons are taken to have one mean free path λ, which isn't calculated. Correlations that make electrons heavier are left out."], "values": {"plasma_frequency_eV": 2.96, "rms_fermi_velocity_1e5_m_per_s": 3.93, "resistivity_times_mean_free_path_1e-16_ohm_m2": 24.0, "lowest_plasma_frequency_eV": 2.34, "highest_plasma_frequency_eV": 3.39, "resistivity_times_mean_free_path_along_best_axis_1e-16_ohm_m2": 18.8, "resistivity_times_mean_free_path_along_worst_axis_1e-16_ohm_m2": 35.7}, "structure": {"cell": {"a": 7.359, "b": 4.63, "c": 8.433}, "sites": [["La", "4c", 0.0377, 0.25, 0.1808], ["Pt", "4c", 0.2582, 0.25, 0.8839], ["In", "4c", 0.1427, 0.25, 0.5643]], "relaxed_in": "r²SCAN", "starting_structure": "a calculated one from the Alexandria database"}, "ground_state": {"method": "r²SCAN", "program": "dft", "energy_above_hull_meV_per_atom": 17, "magnetic_order": "none"}, "notes_on_the_results": {"notes": ["The plasma frequency is 3.39 eV along b, 3.06 along a and 2.34 along c, with a root mean square of 2.96. On their own k-mesh, these sums have 0.52 states per eV and atom at the Fermi level.", "The resistivity times λ is 18.8 × 10⁻¹⁶ Ω m² along b, 22.9 along a and 35.7 along c, with a harmonic mean of 24.0.", "The remaining notes are on the crystal's structure and ground state.", "The crystal lies 17 meV per atom above another structure of this formula, one from the Materials Project in space group P-62m."]}, "run_times": {"this_property": ["r²SCAN single point with band energies, 10 runs (12 atoms, 168 k-points): from 16 s (bands at 60 k-points) to 96 s (bands at 1,104 k-points) on 16 vCPUs (Intel Xeon), summing to 7.4 min.", "BoltzTraP2, band interpolation and Boltzmann transport, 5 runs (12 atoms, 8 bands): from 2 s (60 irreducible k-points) to 26 s (2,208 irreducible k-points) on 4 vCPUs (AMD EPYC), summing to 38 s.", "Together these used 2.0 vCPU-hours."]}}